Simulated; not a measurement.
{"formula": "ThCu2In", "space_group": "P6_3/mmc", "property": "plasma frequency and Fermi velocity", "method": {"name": "r²SCAN", "program": "The DFT code and BoltzTraP2 26.3.1", "known_error": "In our tests on 28 metals, its plasma frequencies missed the measured ones by 13% in the median and were mostly too high, most of all in the magnets Fe and FeSn, at 1.7 and 2.6 times the measured."}, "notes": ["BoltzTraP2 interpolated the bands from 640 irreducible k-points. The sums over the Fermi surface are at 300 K, without spin–orbit coupling. The plasma frequency is Drude's, unscreened. All electrons are taken to have one mean free path λ, which isn't calculated. Correlations that make electrons heavier are left out."], "caution": "The crystal's structure or ground state is in some doubt; see the notes after the results.", "values": {"plasma_frequency_eV": 3.43, "rms_fermi_velocity_1e5_m_per_s": 3.86, "resistivity_times_mean_free_path_1e-16_ohm_m2": 18.2, "lowest_plasma_frequency_eV": 3.38, "highest_plasma_frequency_eV": 3.52, "resistivity_times_mean_free_path_along_best_axis_1e-16_ohm_m2": 15.9, "resistivity_times_mean_free_path_along_worst_axis_1e-16_ohm_m2": 19.6}, "structure": {"cell": {"a": 4.62, "c": 8.62}, "sites": [["Th", "2c", "1/3", "2/3", 0.25], ["Cu", "4f", "1/3", "2/3", 0.5979], ["In", "2a", 0, 0, 0]], "relaxed_in": "r²SCAN", "starting_structure": "a calculated one from the Open Quantum Materials Database"}, "ground_state": {"method": "r²SCAN", "program": "dft", "energy_above_hull_meV_per_atom": 12, "magnetic_order": "none"}, "notes_on_the_results": {"notes": ["The plasma frequency is 3.38 eV in the ab plane and 3.52 along c, with a root mean square of 3.43. On their own k-mesh, these sums have 0.60 states per eV and atom at the Fermi level.", "The resistivity times λ is 19.6 × 10⁻¹⁶ Ω m² in the ab plane and 15.9 along c, with a harmonic mean of 18.2.", "The remaining notes are on the crystal's structure and ground state.", "Learned potentials relaxed some other structures of this formula and put them higher, and DFT didn't calculate them, so one may still be lower."]}, "run_times": {"this_property": ["r²SCAN single point with band energies, 2 runs (8 atoms, 405 k-points): 25 s (bands at 56 k-points) and 33 s (bands at 120 k-points) on 4 vCPUs (Intel Xeon).", "r²SCAN single point with band energies, 5 runs (8 atoms, 405 k-points): from 13 s (bands at 264 k-points) to 25 s (bands at 640 k-points) on 16 vCPUs (Intel Xeon), summing to 93 s.", "BoltzTraP2, band interpolation and Boltzmann transport, 4 runs (8 atoms, 7 bands): from 6 s (120 irreducible k-points) to 7 s (640 irreducible k-points) on 4 vCPUs (AMD EPYC), summing to 26 s.", "Together these used 30 vCPU-minutes."]}}